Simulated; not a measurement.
{"formula": "YBi3O4Cl4", "space_group": "Pmm2", "property": "spin–orbit splittings at the band edges", "method": {"name": "r²SCAN with spin–orbit coupling", "program": "dft", "known_error": "In our tests on 11 semiconductors with no atom heavier than tellurium, r²SCAN's split-off energies were typically 5% under the measured ones (in Carrier and Wei, arXiv:cond-mat/0403409), while its gaps are usually too narrow, and its spin splittings have had only one test against measurement (Sakano et al., arXiv:1205.3005)."}, "notes": ["The bands, and so the gap, were made self-consistent with spin–orbit coupling, with no atom moved.", "Coordinates of k are in the reciprocal axes of the conventional cell.", "The remaining notes are on the crystal's structure and ground state.", "Without spin–orbit coupling, a wide gap in r²SCAN+rVV10 of an oxide of Bi is typically within about 10% of the measured edge of absorption.", "With spin–orbit coupling a gap in r²SCAN+rVV10 is usually too narrow, so it needn't be nearer the real one than the gap without."], "caution": "The crystal's structure or ground state is in some doubt; see the notes after the results.", "structure": {"cell": {"a": 3.849, "b": 7.765, "c": 7.338}, "sites": [["Y", "1a", 0, 0, 0], ["Bi", "1b", 0, 0.5, -0.003], ["Bi", "2h", 0.5, 0.2464, 0.663], ["O", "1c", 0.5, 0, 0.8292], ["O", "1d", 0.5, 0.5, 0.8341], ["O", "2g", 0, 0.2525, 0.834], ["Cl", "1a", 0, 0, 0.4747], ["Cl", "1b", 0, 0.5, 0.4726], ["Cl", "2h", 0.5, 0.2244, 0.1757]], "relaxed_in": "r²SCAN+rVV10", "starting_structure": "a calculated one, made by putting other elements into a structure from the Materials Project or the Crystallography Open Database and relaxing it with the learned potential PET-OMat"}, "values": {"r²SCAN_gap_without_the_coupling_eV": 3.26, "r²SCAN_gap_with_the_coupling_eV": 2.81, "valence_top_at": "near k = (0.02, 0, 0.5)", "conduction_bottom_at": "near k = (0, 0.04, 0.5)", "valence_spin_splitting_meV": 12, "valence_spin_splitting_coefficient_α_eV_Å": 0.17, "conduction_spin_splitting_meV": 41, "conduction_spin_splitting_coefficient_α_eV_Å": 0.62}, "ground_state": {"method": "r²SCAN+rVV10", "program": "dft", "energy_above_hull_meV_per_atom": 1, "magnetic_order": "none"}, "notes_on_the_results": {"notes": ["Without the coupling, neither edge is a threefold level that lies clear of the other bands, so no split-off energy is given.", "Spins at the valence edge: the band's two branches lie 12 meV apart. The edge lies 0.034 Å⁻¹ from the zone-boundary point k = (0, 0, 0.5), where time reversal makes them meet, and 1.5 meV higher than the band there. Near that point they part by 2αk, with a linear coefficient α of 0.17 eV Å along [1 0 0], 0.13 along [0 1 0], and next to nothing at right angles to both. The spins circle round the point at right angles to k, in Rashba's pattern. Their component along any one axis makes up at most 62% of their squared length, with each direction of k weighted by its splitting squared. Rashba's pattern makes up 99% of the spins' squared length, with the same weights.", "Spins at the conduction edge: the band's two branches lie 41 meV apart. The edge lies 0.034 Å⁻¹ from the zone-boundary point k = (0, 0, 0.5), where time reversal makes them meet, and 8.4 meV lower than the band there. Near that point they part by 2αk, with a linear coefficient α of 0.62 eV Å across [0 0 1] and next to nothing along it. The spins circle round the point at right angles to k, in Rashba's pattern. Their component along any one axis makes up at most 54% of their squared length, with each direction of k weighted by its splitting squared. Rashba's pattern makes up 100% of the spins' squared length, with the same weights.", "The remaining notes are on the crystal's structure and ground state.", "The crystal's strongest bonds, judged by their lengths, formed layers before its relaxation, and now form a three-dimensional network."]}, "run_times": {"this_property": ["r²SCAN single point, 2 runs (12 atoms): 11 s (54 k-points) and 38 s (200 k-points) on 4 vCPUs (Intel Xeon).", "r²SCAN single point with band energies (12 atoms, 54 k-points, bands at 91 k-points): 8 s on 16 vCPUs (AMD EPYC).", "r²SCAN single point with band energies (12 atoms, 54 k-points, bands at 25 k-points): 17 s on 4 vCPUs (AMD EPYC).", "r²SCAN+SOC single point with band energies (12 atoms, 54 k-points, with a search for the band edges over many further k-points): 32 s on 16 vCPUs (AMD EPYC).", "Together these used 15 vCPU-minutes."]}}